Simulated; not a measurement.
{"material": "I4₁/amd Sn(101) on C2/m NbAs₂(10-1)", "family": "joints between two conductors", "design": {"substrate": "NbAs2", "film": "Sn", "fit": 1}, "method": "One abrupt interface between two stoichiometric slabs in vacuum, at 0 K, with the film strained to the substrate. Indices are on the axes of each space group's standard setting. Each crystal was relaxed beforehand in r²SCAN+rVV10 in VASP. The learned potential PET-MAD ranked its faces and endings, and with D3 chose the arrangement, and but for magnetic metals and some other magnets set the film's thinning and inner displacements and each slab's far face, which DFT holds as they are. r²SCAN+rVV10 in our DFT code (PAW, 480 eV, dipole correction) relaxed up to 6 Å on each side of the interface, and the same atoms of each slab alone, for up to three pairs of endings. The values are those of the pair with the highest work of separation less the cost of its two cuts, which is the potential's less what the bare slabs gain in DFT.", "check_against_measurements": {"summary": "The works were compared with published values for 30 pairs. The 6 pairs of solid elements, whose values rest on estimated surface energies, were 0.27 J/m² off (root mean square), but the 24 of a metal on a carbide, nitride or boride, mostly measured as liquid drops and then raised by 28% (the median by which the solid metals' calculated surface energies exceed their liquids' measured surface tensions), were 1.3 J/m² too high on average, and their differences hardly beat predicting none (1.15 against 1.26 J/m²). The work functions of 41 faces, nearly all of elements, were 0.31 eV off, and 0.11 eV too low on average. Works between other compounds, and the distance, are unchecked. About a fifth of the library was added after this comparison: most of its magnets, ordered alloys and semimetals, every crystal of over 24 atoms, and those with Pr, Nd or a noble gas.", "properties": {"work of separation": {"bar": "missed, with an error in a change of 1.18 J/m², against a bar of 0.45 and 1.44 for predicting no change", "least_change_taken_as_resolved": "1.45 J/m²"}, "contact potential": {"bar": "missed, with an error in a change of 0.41 eV, against a bar of 0.30 and 0.82 for predicting no change", "least_change_taken_as_resolved": "0.45 eV"}}}, "warnings": ["Nothing tests how far the two crystals would react in time, or whether this interface could be grown. Other faces, endings or oxygen contents can give very different values."], "caution": "Some of these results are doubtful; see the notes after them.", "substrate": {"formula": "NbAs2", "space_group": "C2/m", "lattice_lengths_A": [9.362, 3.405, 7.82], "face": "(10-1)", "cells_in_the_ending": 1, "outer_planes_before_relaxing": "As, As at 0.6 Å, Nb at 1.2 Å, Nb at 1.7 Å", "on_the_relaxed_bare_face": "each element's outermost atom lies at a depth of 0.0 Å for As and 1.2 Å for Nb", "bare_work_function_eV": 5.09}, "film": {"formula": "Sn", "space_group": "I4_1/amd", "lattice_lengths_A": [5.836, 5.836, 3.185], "face": "(101)", "cells_in_the_ending": 1, "outer_planes_before_relaxing": "Sn, Sn at 0.7 Å, Sn at 2.8 Å", "note": "The lattice lengths are the unstrained crystal's, and the bare levels the strained film's.", "bare_work_function_eV": 4.07}, "fit": "3 cells of Sn(101) on 2 of NbAs₂(10-1), with [10-1] along [010], in 59.7 Å² and 78 atoms; the film is strained by +2.4% and +0.1% in the plane and −1.0% along its normal", "values": {"work_of_separation_J_per_m2": 1.06, "shortest_distance_across_A": 2.7, "contact_potential_eV": -1.03}, "standard_errors": {}, "definitions": {"work_of_separation_J_per_m2": "The energy to part the interface into two relaxed slabs, with the film still strained.", "shortest_distance_across_A": "The shortest distance between an atom of the substrate and one of the film.", "contact_potential_eV": "The film's work function less the substrate's, on the bare faces that join."}, "search": ["the learned potential PET-MAD, with D3's dispersion, relaxed 32 placings, and has a work of separation of 1.33 J/m² for this one", "NbAs₂ ends, before relaxing and in one cell of its face, in As, As at 0.6 Å, Nb at 1.2 Å, Nb at 1.7 Å", "Sn ends, before relaxing and in one cell of its face, in Sn, Sn at 0.7 Å, Sn at 2.8 Å"], "other_endings": [], "bonding": "shortest distance across 2.70 Å (Sn–As, the film's atom first); contacts within 1.17 times their covalent radii and 0.7 Å of both atoms' shortest: Sn–As 6.7 per nm² at 2.70–2.77 Å, Sn–Nb 3.4 per nm² at 3.04–3.14 Å", "structure": {"cell_A": [[-6.809, 0.0, 0.0], [-3.404, -8.761, 0.0], [0.0, 0.0, 40.32]], "symbols": "As As Nb Nb As As As As Nb Nb As As As As Nb Nb As As As As Nb Nb As As As As Nb Nb As As As As Nb Nb As As As As Nb Nb As As As As Nb Nb As As Sn Sn Sn Sn Sn Sn Sn Sn Sn Sn Sn Sn Sn Sn Sn Sn Sn Sn Sn Sn Sn Sn Sn Sn Sn Sn Sn Sn Sn Sn", "substrate_atoms": 48, "positions_from_the_learned_potential_A": [[-6.81, -0.33, 6.69], [-3.4, -5.44, 7.17], [-5.11, -7.32, 7.83], [-5.11, -1.54, 8.35], [-6.81, -3.59, 8.71], [-3.41, -8.6, 9.55], [-5.11, -6.13, 10.21], [-5.11, -2.4, 10.86], [-3.41, -4.38, 11.35], [-6.81, -7.38, 11.94], [-5.11, -0.6, 12.47], [-5.11, -5.64, 13.11], [-6.81, -3.2, 13.83], [-3.4, -8.24, 14.47], [-5.11, -1.46, 15.01], [-5.1, -4.43, 15.59], [-6.81, -6.42, 16.04], [-3.4, -2.69, 16.77], [-5.1, -0.27, 17.42], [-5.1, -5.27, 18.19], [-3.4, -7.3, 18.53], [-6.8, -1.46, 19.23], [-5.1, -3.42, 19.77], [-5.13, -8.39, 20.24], [-3.4, -0.33, 6.69], [-6.81, -5.44, 7.17], [-8.52, -7.32, 7.83], [-1.7, -1.54, 8.35], [-3.4, -3.59, 8.71], [-6.81, -8.6, 9.55], [-8.51, -6.13, 10.21], [-1.7, -2.4, 10.86], [-6.81, -4.38, 11.35], [-3.4, -7.38, 11.94], [-1.7, -0.6, 12.47], [-8.51, -5.64, 13.11], [-3.4, -3.2, 13.83], [-6.81, -8.24, 14.47], [-1.7, -1.46, 15.01], [-8.51, -4.43, 15.58], [-3.4, -6.42, 16.05], [-6.81, -2.7, 16.77], [-1.7, -0.27, 17.42], [-8.51, -5.28, 18.17], [-6.81, -7.29, 18.51], [-3.41, -1.47, 19.24], [-1.7, -3.42, 19.73], [-8.49, -8.38, 20.26], [-5.28, -4.44, 33.63], [-8.19, -4.44, 33.17], [-3.63, -4.43, 31.07], [-6.64, -4.43, 30.51], [-2.05, -4.43, 28.35], [-5.03, -4.43, 27.64], [-7.27, -4.39, 25.58], [-3.42, -4.47, 25.01], [-5.29, -4.22, 22.35], [-8.34, -4.39, 22.25], [-8.69, -7.36, 33.63], [-4.79, -7.36, 33.17], [-7.03, -7.35, 31.07], [-3.23, -7.35, 30.51], [-5.46, -7.35, 28.35], [-8.44, -7.35, 27.64], [-3.88, -7.4, 25.68], [-6.89, -7.33, 24.91], [-8.88, -7.24, 22.7], [-4.98, -7.11, 22.6], [-1.88, -1.52, 33.63], [-4.79, -1.52, 33.17], [-7.03, -1.51, 31.07], [-3.23, -1.51, 30.51], [-5.46, -1.51, 28.35], [-1.63, -1.51, 27.64], [-3.66, -1.49, 25.28], [-6.58, -1.49, 25.11], [-3.26, -1.87, 22.27], [-6.95, -1.59, 22.21]], "relaxed_positions_A": [[-6.81, -0.33, 6.69], [-3.4, -5.44, 7.17], [-5.11, -7.32, 7.83], [-5.11, -1.54, 8.35], [-6.81, -3.59, 8.71], [-3.41, -8.6, 9.55], [-5.11, -6.13, 10.21], [-5.11, -2.4, 10.86], [-3.41, -4.38, 11.35], [-6.81, -7.38, 11.94], [-5.11, -0.6, 12.47], [-5.11, -5.64, 13.11], [-6.81, -3.2, 13.83], [-3.4, -8.24, 14.47], [-5.11, -1.46, 15.01], [-5.11, -4.43, 15.59], [-6.81, -6.4, 16.05], [-3.4, -2.67, 16.76], [-5.1, -0.23, 17.43], [-5.1, -5.22, 18.2], [-3.4, -7.23, 18.55], [-6.8, -1.43, 19.22], [-5.11, -3.37, 19.82], [-5.13, -8.39, 20.22], [-3.4, -0.33, 6.69], [-6.81, -5.44, 7.17], [-8.52, -7.32, 7.83], [-1.7, -1.54, 8.35], [-3.4, -3.59, 8.71], [-6.81, -8.6, 9.55], [-8.51, -6.13, 10.21], [-1.7, -2.4, 10.86], [-6.81, -4.38, 11.35], [-3.4, -7.38, 11.94], [-1.7, -0.6, 12.47], [-8.51, -5.64, 13.11], [-3.4, -3.2, 13.83], [-6.81, -8.24, 14.47], [-1.7, -1.46, 15.01], [-8.51, -4.43, 15.59], [-3.41, -6.4, 16.06], [-6.81, -2.68, 16.76], [-1.7, -0.23, 17.43], [-8.51, -5.22, 18.17], [-6.81, -7.22, 18.54], [-3.41, -1.44, 19.22], [-1.7, -3.38, 19.79], [-8.5, -8.38, 20.26], [-5.23, -4.38, 33.65], [-8.14, -4.38, 33.18], [-3.58, -4.37, 31.09], [-6.58, -4.38, 30.52], [-2.0, -4.38, 28.37], [-4.98, -4.37, 27.66], [-7.3, -4.36, 25.61], [-3.48, -4.43, 24.99], [-5.31, -4.26, 22.44], [-8.33, -4.43, 22.33], [-8.64, -7.3, 33.65], [-4.74, -7.3, 33.18], [-6.98, -7.29, 31.09], [-3.18, -7.3, 30.52], [-5.41, -7.3, 28.37], [-8.39, -7.29, 27.66], [-3.83, -7.36, 25.71], [-6.84, -7.29, 25.01], [-8.84, -7.31, 22.75], [-4.97, -7.17, 22.63], [-1.83, -1.46, 33.65], [-4.74, -1.46, 33.18], [-6.98, -1.45, 31.09], [-3.18, -1.45, 30.52], [-5.41, -1.46, 28.37], [-1.58, -1.45, 27.66], [-3.65, -1.47, 25.34], [-6.6, -1.47, 25.16], [-3.27, -1.87, 22.32], [-6.96, -1.59, 22.25]], "largest_force_eV_per_A": 0.033}, "notes_on_the_results": {"warnings": ["NbAs₂ has few states at its Fermi level, which its faces, strain or doping can therefore move, and it's calculated without spin–orbit coupling.", "The joined cell has rearranged, moving an atom of Sn in Sn by 1.7 Å, and another search could end elsewhere."]}, "run_times": ["structure search with the learned potential PET-MAD and D3 (78 atoms): 124 s on 16 vCPUs (AMD EPYC).", "r²SCAN+rVV10 relaxation of a slab in our DFT code, 3 runs (30 to 78 atoms): 47 to 472 s each on 16 vCPUs (AMD EPYC, Intel Xeon).", "r²SCAN+rVV10 single point of a slab in our DFT code (78 atoms): 260 s on 60 vCPUs (AMD EPYC).", "r²SCAN+rVV10 single point of a slab in our DFT code, 2 runs (30 to 48 atoms): 69 to 146 s each on 16 vCPUs (AMD EPYC)."]}